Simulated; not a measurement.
{"formula": "Rb2HgPo", "space_group": "Fm-3m", "property": "effective masses", "method": {"name": "r²SCAN+rVV10 without spin–orbit coupling or phonons, as the bare bands' conductivity masses, averaged over each edge's carriers at 300 K", "program": "The DFT code and BoltzTraP2 26.3.1", "known_error": "Without spin–orbit coupling, masses in compounds of Tl, Pb, Bi, Po or At can be far off, and in our tests on two lead chalcogenides were about four times the measured ones or more."}, "notes": ["The distance to the next band is the least at one k-point, among the states within 0.1 eV of the edge.", "Spin–orbit coupling on its heavy atoms can change the masses markedly.", "The remaining notes are on the crystal's structure and ground state.", "Nearly all the compounds of Po from which the hull is built are copies of like elements' compounds, so a missing competing phase is likelier than usual.", "Without spin–orbit coupling, the gap in r²SCAN+rVV10 of a compound of Pb, Bi or Po can be far wider than the real one, as it is in PbTe and Bi₂Te₃.", "With spin–orbit coupling a gap in r²SCAN+rVV10 is usually too narrow, so it needn't be nearer the real one than the gap without."], "structure": {"cell": {"a": 8.633}, "sites": [["Rb", "8c", 0.25, 0.25, 0.25], ["Hg", "4a", 0, 0, 0], ["Po", "4b", 0.5, 0.5, 0.5]], "relaxed_in": "r²SCAN+rVV10", "starting_structure": "a guess, made by putting other elements into another crystal's structure, with its cell estimated from like compounds, by learned potentials and a fit to DFT's volumes"}, "values": {"electron_mass_mₑ": 0.41, "electron_density_of_states_mass_mₑ": 1.2, "effective_density_of_conduction_states_at_300_K_per_cm3": 3.4e+19, "conduction_bottom_at": "L", "distance_to_the_next_conduction_band_eV": 0.49, "hole_mass_mₑ": 0.9, "hole_density_of_states_mass_mₑ": 3.7, "effective_density_of_valence_states_at_300_K_per_cm3": 1.8e+20, "valence_top_at": "L", "distance_to_the_next_valence_band_eV": 0.22}, "ground_state": {"method": "r²SCAN+rVV10", "program": "dft", "energy_above_hull_meV_per_atom": 0, "magnetic_order": "none"}, "run_times": {"this_property": ["r²SCAN+rVV10 single point with band energies, 5 runs (4 atoms, 4×4×4 k-mesh): from 5 s (bands at 1 k-point) to 31 s (bands at 112 k-points) on 4 vCPUs (Intel Xeon), summing to 81 s.", "r²SCAN+rVV10 single point with band energies, 2 runs (4 atoms, 4×4×4 k-mesh, bands at 320 k-points): 8 to 14 s each on 16 vCPUs.", "BoltzTraP2, band interpolation and Boltzmann transport (4 atoms, 4 bands, 603 irreducible k-points): 16 s on 4 vCPUs (Intel Xeon).", "Together these used 12 vCPU-minutes."]}}